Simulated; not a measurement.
{"film": "amorphous In–W oxide (In:W = 14:1)", "defect": "one added H", "series": "Added H atoms in amorphous In–W oxide (In:W = 14:1), from site to site", "method": "Plane-wave PAW DFT in our DFT code, at the one k-point (¼, ¼, ¼) and at the film's own fixed lattice. r²SCAN found the structures, with the middle of a smooth cutoff at 330 eV in the searches and then at 540 eV. HSE06, DD-PBE0 and HISS are single points at those structures, at 510 eV. DD-PBE0 has 1/ε∞ = 0.24 of exact exchange, by the film's calculated ε∞, and HISS is a double range-separated hybrid. An even number of electrons was relaxed without spin, and then tested for a lower magnetic state in r²SCAN, but in the hybrids' single points only at saddles with a narrow gap, and where W has about a fifth or more of r²SCAN's highest filled level. \"HSE06, relaxed\" is no single point, but has each structure converged again in HSE06. At each charge DFT relaxed starting structures about the site, and for a full shell that stayed there a learned potential proposed more. The lowest form at the site was taken, which needn't be the lowest in the cell. Where hops were searched, it then settled, step by step, into any lower minimum that it reaches with its electrons kept, either over less than 0.2 eV or, if that minimum is no hop away, by a way no higher than its lowest hop. Values are for the settled form unless they say otherwise. No search was made for single electrons on one or two W ions, which r²SCAN may not hold. H was searched throughout one sphere, of radius 3.5 Å about an O, so its forms lie at different places. At +1 it's a hydroxyl. At −1 it was searched as H⁻ on metal, and separately as a hydroxyl beside two electrons that metals trap within 4.2 Å of the H, and a level takes the lower of those in each method unless it says otherwise. That second search mostly began by drawing two metals together as the O between them made way, or by making room for a lone pair on any Sn, Sb or Ge. It had no learned potential, hops or settling, so how fast its form arises is unknown, and charge 0 wasn't started from it. A hop moves an O or H by over 1.5 Å to another site, or changes what an H is bonded to. It keeps any trapped electrons at every minimum and saddle on its way, and in r²SCAN has a barrier back of at least 0.15 eV. Its barrier is r²SCAN's highest saddle over the start, with no zero-point energy or correction for images. Where it has several, those within 0.1 eV of that one were tested too, and some lower ones, as where its prefactor is large. Its rate adds the waiting time over any of them that lengthens the wait by a quarter or more in some method. An untested one may still be the slowest. A rate is along that one way, and counts no time in any minimum but the start. A hop's end may fall further. A single hop may be undone, so these aren't the activation energies of diffusion. Climbing-image nudged elastic bands (NEBs) ran towards the likeliest neighbouring minima. A saddle was sought at each hump, and any that converged was relaxed down both sides, until saddles, or NEBs with no hump, joined the two ends, or a few rounds had run. The lowest hops found are given, with each sort of end in turn. Rates are from harmonic transition-state theory with quantum modes and no thermal expansion, times Skodje and Truhlar's tunnelling factor for a parabolic barrier. A prefactor is one saddle's rate divided by exp(−barrier/kT), so it includes the zero-point energy, which the barrier leaves out. Every method's rate has r²SCAN's prefactor, in which any other mode within 15 cm⁻¹ of zero counts as 15. The modes are the whole cell's, at the lower cutoff. Structures and charges are r²SCAN's. A metal counts as bonded to O and to H within 2.65 and 2.45 Å for In and 2.55 and 2.25 Å for W. A bond to O is broken or made if it passes that by 0.15 Å on both sides. Coordinates are in Å from the O, the vacant site, the H or the middle of two H.", "film's_making": "The film is modelled by 6 cubic and periodic cells of 156 atoms, with no surface and no hydrogen of their own. They're fully oxidised (In at +3, W at +6), so no cation dopes them, and they have no carriers. A learned potential cooled each from a melt, at 30 K/ps from 1,900 to 700 K, at no pressure. Its cations began mixed at random, and cells so small can't show whether they would separate. 1 more of this film's cells was dropped for beginning to crystallise. r²SCAN relaxed the cells to zero pressure, though a cube keeps a shear stress, mostly of 1 to 2 GPa, and aged them: it put a vacancy (neutral, and +2) or a proton at each O, or a hydride beside each metal atom, relaxed, undid that and relaxed again, and kept forms that were over 0.04 eV lower with no O–O or metal–metal bond. A wider search can still find lower ones. A sputtered or ALD film isn't made so, and its structure may differ.", "known_errors": "A random sample of defects was repeated, across some tens of amorphous oxides of In or Sn with various other cations. At the same structures, 55 r²SCAN barriers differed in VASP by 0.04 eV (root mean square; 5% of their mean). Against the RPA at the same structures, 227 barriers differed by 14% of their mean in r²SCAN, 8% in HSE06, 7% in DD-PBE0 and 18% in HISS (root mean squares). On average r²SCAN's were 7% lower, and HISS's 7% higher. The following tests are of the same methods in amorphous In–Ga–Zn oxides, and not in this film. At 34 sites r²SCAN's search was repeated with twice the effort and another seed. Of their 50 lowest barriers, 37 stayed within 0.05 eV. The rest moved by a median of 24%, and three several-fold, mostly as the defect began in another form. At the full cutoff and with opposite finite differences, 12 hops' r²SCAN prefactors moved by 0.08 of a decade (root mean square; 20%), but the harmonic approximation itself wasn't tested. Converged again in cells eight times as large, in r²SCAN at the lower cutoff, 61 barriers moved by 0.10 eV (root mean square; 12% of their mean), and most where the defect rearranges the film widely. Nine more had saddles whose filled level lay over r²SCAN's conduction edge or within 0.3 eV of it, and at least four of those ionised. Even with their electrons kept at the defect, the nine fell by 25% on average (17% in HSE06 at those structures), and two by over 75%. ", "lab_check": "Nothing that this method gives for defects in this film has been checked against measurements. Against six measured amorphous oxides with Sn or Mg, HSE06's gaps were on average 31% too narrow, and HISS's and DD-PBE0's 12 and 15% off (root mean squares). What follows is of the same method in oxides of In, Ga and Zn alone. We found no measurement of single hops in a film, or of H⁻'s, so only H⁺'s long-range diffusion was tested. For H⁺ in crystalline In₂O₃, HSE06's diffusivity at 450 °C was 6 times the measured one, within our bar of 30 times, but its activation energy was 44% (0.21 eV) too high, which misses our bar of 25%. In amorphous InGaZnO₄, HSE06's diffusivity (a geometric mean of eight cells) was off from four measured ones by a factor of 12 (from the logarithms' root mean square), within the bar of 30, being about 12 times too low at 100 °C and 19 times too high at 400. Its activation energy was 54% (0.44 eV) over the slope through those four, which misses the bar of 25%, and the other methods' were 46 to 68% over. The search was widened after the first comparison, in which HSE06 had a factor of 14 and 61%. The four are from one study, by way of a later paper's figure, of films rich in H whose ratio we took to be 1:1:1, and don't lie on one line: deuterium's slope up to 200 °C is 0.89 eV, and H's from 300 °C is 1.29. In crystalline ZnO, where we set no bar as measured slopes disagree, HSE06's diffusivity at 300 °C was about 85 times two measured ones, which traps may lower. Models of films' anneals and transistors' drift that were built on like calculations have missed their tests against measurements.", "cell": {"atoms": "In56 W4 O96", "side_Å": 12.72, "film's_density_g/cm³": 7.04}, "site": "cell 6, site 130, an O that was chosen at random, apart from its cell's others", "charges": [{"charge": "+1", "start": {"hydrogen_is": "a hydroxyl", "hydrogen": [{"nearest_O_Å": 0.997, "next_O_Å": 1.59, "between_those_O_Å": 2.56, "nearest_O's_metals": "In at 2.09 Å (5 O), In at 2.12 Å (6 O)", "Bader_charge_e": 0.6}]}, "search": "13 relaxations at neighbouring places, 37 NEBs and 48 saddles", "hops": [{"hop": "the proton moves to another O", "saddles_on_the_way": 1, "H_moves_Å": [2.1], "film's_change": {"furthest_move": "O by 0.62 Å", "move_over_0.5_Å": "1 O", "bonds_broken": "1 In–O", "bonds_made": "2 In–O"}, "saddle": {"its_unstable_mode_moves_most": "H", "hydrogen": [{"nearest_O_Å": 1.146, "next_O_Å": 1.33, "between_those_O_Å": 2.46, "nearest_O's_metals": "In at 2.17 Å (6 O), In at 2.18 Å (6 O), In at 2.20 Å (5 O)", "Bader_charge_e": 0.61}], "atoms_within_3.5_Å_of_the_moving_H_xyz": "H 0.00 0.00 0.00; O 0.42 -0.82 0.68; O -0.36 0.84 -0.96; In 1.80 -1.15 -0.97; In -1.56 -1.44 1.33; O 1.40 1.80 1.14; O -1.59 0.65 1.91; O 0.04 -1.73 -1.96; In 1.19 2.21 -1.06; In 1.75 0.08 2.19; In -2.27 0.71 -1.69; O -2.57 -1.25 -0.60; O 2.56 0.68 -1.51; In -0.53 2.66 1.65", "imaginary_wavenumber_cm⁻¹": 537}, "end": {"hydrogen_is": "a hydroxyl", "hydrogen": [{"nearest_O_Å": 0.974, "next_O_Å": 2.07, "between_those_O_Å": 2.75, "nearest_O's_metals": "In at 2.17 Å (6 O), In at 2.24 Å (6 O), In at 2.41 Å (6 O)", "Bader_charge_e": 0.59}]}, "end_over_the_start_eV": {"r²SCAN": 0.16, "HSE06": 0.19, "DD-PBE0": 0.19, "HISS": 0.22, "HSE06, relaxed": 0.22}, "barrier_eV": {"r²SCAN": 0.46, "HSE06": 0.47, "DD-PBE0": 0.48, "HISS": 0.51, "HSE06, relaxed": 0.49}, "barrier's_range_across_methods": {"eV": 0.05, "percent_of_their_mean": 10}, "zero-point_change_eV": -0.1, "rates": {"100 °C": {"prefactor_THz": 21.0, "log10_of_the_rate_per_second": {"r²SCAN": 7.1, "HSE06": 6.9, "DD-PBE0": 6.9, "HISS": 6.5, "HSE06, relaxed": 6.6}, "range_in_decades": 0.7, "H's_rate_over_D's": 3.2}, "250 °C": {"prefactor_THz": 8.4, "log10_of_the_rate_per_second": {"r²SCAN": 8.5, "HSE06": 8.4, "DD-PBE0": 8.3, "HISS": 8.0, "HSE06, relaxed": 8.2}, "range_in_decades": 0.5, "H's_rate_over_D's": 2.3}, "400 °C": {"prefactor_THz": 5.2, "log10_of_the_rate_per_second": {"r²SCAN": 9.3, "HSE06": 9.2, "DD-PBE0": 9.2, "HISS": 8.9, "HSE06, relaxed": 9.0}, "range_in_decades": 0.4, "H's_rate_over_D's": 1.9}}}, {"hop": "the proton moves to another O", "saddles_on_the_way": 3, "H_moves_Å": [3.86], "film's_change": {"furthest_move": "O by 0.99 Å", "move_over_0.5_Å": "3 O and 1 In", "bonds_broken": "3 In–O", "bonds_made": "4 In–O"}, "saddle": {"its_unstable_mode_moves_most": "H", "hydrogen": [{"nearest_O_Å": 1.255, "next_O_Å": 1.27, "between_those_O_Å": 2.42, "nearest_O's_metals": "In at 2.19 Å (5 O), In at 2.22 Å (5 O), In at 2.32 Å (6 O)", "Bader_charge_e": 0.6}], "atoms_within_3.5_Å_of_the_moving_H_xyz": "H 0.00 0.00 0.00; O -1.20 0.33 0.14; O 0.90 -0.87 0.23; In -1.00 -1.76 0.76; O 0.95 1.25 2.18; In -1.24 1.66 1.92; O 1.17 1.44 -2.19; In 2.54 -0.11 1.36; O -0.59 -2.87 -0.96; In -2.74 0.40 -1.59; In 1.62 -2.56 -1.14", "imaginary_wavenumber_cm⁻¹": 1361}, "end": {"hydrogen_is": "a hydroxyl", "hydrogen": [{"nearest_O_Å": 0.98, "next_O_Å": 2.44, "between_those_O_Å": 3.4, "nearest_O's_metals": "In at 2.25 Å (5 O), In at 2.28 Å (5 O), In at 2.42 Å (6 O)", "Bader_charge_e": 0.61}]}, "end_over_the_start_eV": {"r²SCAN": -0.06, "HSE06": -0.03, "DD-PBE0": -0.03, "HISS": 0.01, "HSE06, relaxed": -0.05}, "barrier_eV": {"r²SCAN": 0.65, "HSE06": 0.73, "DD-PBE0": 0.73, "HISS": 0.89}, "barrier's_range_across_methods": {"eV": 0.25, "percent_of_their_mean": 33}, "zero-point_change_eV": -0.15, "other_saddles_that_slow_it": [{"over_r²SCAN's_highest_eV": {"r²SCAN": -0.06, "HSE06": -0.1, "DD-PBE0": -0.1, "HISS": -0.2}, "imaginary_wavenumber_cm⁻¹": 449, "zero-point_change_eV": -0.02, "prefactor_THz": {"100 °C": 3.0, "250 °C": 2.9, "400 °C": 3.0}}], "rates": {"100 °C": {"prefactor_THz": 4800.0, "log10_of_the_rate_per_second": {"r²SCAN": 4.5, "HSE06": 3.9, "DD-PBE0": 3.9, "HISS": 3.0}, "range_in_decades": 1.5, "H's_rate_over_D's": 1.4}, "250 °C": {"prefactor_THz": 680.0, "log10_of_the_rate_per_second": {"r²SCAN": 6.8, "HSE06": 6.4, "DD-PBE0": 6.4, "HISS": 5.7}, "range_in_decades": 1.1, "H's_rate_over_D's": 1.3}, "400 °C": {"prefactor_THz": 300.0, "log10_of_the_rate_per_second": {"r²SCAN": 8.1, "HSE06": 7.7, "DD-PBE0": 7.7, "HISS": 7.2}, "range_in_decades": 0.9, "H's_rate_over_D's": 1.3}}, "notes": ["At the saddle, relaxing in HSE06 led to another structure, with a move of 0.5 Å, so that has no value.", "Its rates, and H's over D's (in r²SCAN), count the other saddle given too, while the barrier and the prefactor beside them are those of r²SCAN's highest alone. A height over it is from single points at both saddles, as the search left them, with spin tested only at a narrow gap."]}, {"hop": "the proton moves to another O", "saddles_on_the_way": 3, "H_moves_Å": [3.53], "film's_change": {"furthest_move": "O by 0.93 Å", "move_over_0.5_Å": "2 O", "bonds_made": "1 In–O"}, "saddle": {"its_unstable_mode_moves_most": "H", "hydrogen": [{"nearest_O_Å": 1.219, "next_O_Å": 1.25, "between_those_O_Å": 2.44, "nearest_O's_metals": "In at 2.17 Å (6 O), In at 2.17 Å (5 O), In at 2.22 Å (6 O)", "Bader_charge_e": 0.59}], "atoms_within_3.5_Å_of_the_moving_H_xyz": "H 0.00 0.00 0.00; O -0.64 0.79 -0.67; O 0.86 -0.49 0.77; In 1.54 1.17 -0.82; In -0.61 -1.80 1.50; O 0.55 -1.87 -1.47; In -1.12 1.92 1.12; O 0.94 2.22 0.94; O -1.42 -0.04 2.28; In 2.20 -2.09 -0.23; In -0.87 0.99 -2.81; O 3.14 -0.17 -0.50; O 1.33 0.31 -2.90; In 2.75 0.17 1.89; O -1.79 -2.84 0.21", "imaginary_wavenumber_cm⁻¹": 1139}, "end": {"hydrogen_is": "a hydroxyl", "hydrogen": [{"nearest_O_Å": 0.968, "next_O_Å": 2.16, "between_those_O_Å": 2.78, "nearest_O's_metals": "In at 2.18 Å (5 O), In at 2.27 Å (6 O), In at 2.38 Å (6 O)", "Bader_charge_e": 0.59}]}, "end_over_the_start_eV": {"r²SCAN": 0.07, "HSE06": 0.16, "DD-PBE0": 0.15, "HISS": 0.23}, "barrier_eV": {"r²SCAN": 0.94, "HSE06": 0.96, "DD-PBE0": 0.96, "HISS": 1.03, "HSE06, relaxed": 0.98}, "barrier's_range_across_methods": {"eV": 0.09, "percent_of_their_mean": 10}, "zero-point_change_eV": -0.11, "rates": {"100 °C": {"prefactor_THz": 160.0, "log10_of_the_rate_per_second": {"r²SCAN": 1.5, "HSE06": 1.3, "DD-PBE0": 1.2, "HISS": 0.2, "HSE06, relaxed": 1.0}, "range_in_decades": 1.3, "H's_rate_over_D's": 5.3}, "250 °C": {"prefactor_THz": 42.0, "log10_of_the_rate_per_second": {"r²SCAN": 4.6, "HSE06": 4.4, "DD-PBE0": 4.4, "HISS": 3.7, "HSE06, relaxed": 4.2}, "range_in_decades": 0.9, "H's_rate_over_D's": 3.0}, "400 °C": {"prefactor_THz": 22.0, "log10_of_the_rate_per_second": {"r²SCAN": 6.3, "HSE06": 6.2, "DD-PBE0": 6.2, "HISS": 5.6, "HSE06, relaxed": 6.0}, "range_in_decades": 0.7, "H's_rate_over_D's": 2.3}}, "notes": ["At the end, relaxing in HSE06 led to another structure, with a move of 0.6 Å, so that has no value."]}]}, {"charge": "−1", "start": {"hydrogen_is": "H on metal", "hydrogen": [{"nearest_O_Å": 2.487, "its_metals": "In at 1.84 Å (5 O), In at 1.88 Å (4 O)", "Bader_charge_e": -0.42}]}, "search": "22 relaxations at neighbouring places, 15 NEBs and 18 saddles", "ionising": "It can give electrons to the conduction band, as it becomes a hydroxyl. In r²SCAN the lowest such way found has its top 0.85 eV over the start. That is only an upper bound, and has no rate, since the band lies well over its true edge at this k-point.", "hops": [{"hop": "H moves among the metals", "saddles_on_the_way": 1, "H_moves_Å": [1.52], "film's_change": {"furthest_move": "O by 1.04 Å", "move_over_0.5_Å": "5 O", "bonds_broken": "3 In–O", "bonds_made": "2 In–O"}, "saddle": {"its_unstable_mode_moves_most": "H", "hydrogen": [{"nearest_O_Å": 2.347, "its_metals": "In at 1.85 Å (4 O), In at 2.37 Å (5 O)", "Bader_charge_e": -0.38}], "atoms_within_3.5_Å_of_the_moving_H_xyz": "H 0.00 0.00 0.00; In 1.59 0.57 -0.77; O 1.59 -1.57 -0.72; In -0.44 -1.98 -1.23; O 0.11 1.52 -1.91; O 1.41 0.47 2.00; O -2.18 -0.58 -1.21; O -1.25 -1.07 1.97; In 0.14 2.07 1.70; O -1.76 1.90 0.79; In -2.01 1.58 -1.28; In 0.66 -1.33 2.84; O 3.00 1.71 0.36", "imaginary_wavenumber_cm⁻¹": 257}, "end": {"hydrogen_is": "H on metal", "hydrogen": [{"nearest_O_Å": 2.316, "its_metals": "In at 1.75 Å (5 O), In at 2.22 Å (5 O)", "Bader_charge_e": -0.34}]}, "end_over_the_start_eV": {"r²SCAN": 0.19, "HSE06": 0.15, "DD-PBE0": 0.15, "HISS": 0.16}, "barrier_eV": {"r²SCAN": 0.46, "HSE06": 0.42, "DD-PBE0": 0.42, "HISS": 0.46}, "barrier's_range_across_methods": {"eV": 0.04, "percent_of_their_mean": 10}, "zero-point_change_eV": -0.02, "rates": {"100 °C": {"prefactor_THz": 1.4, "log10_of_the_rate_per_second": {"r²SCAN": 5.9, "HSE06": 6.5, "DD-PBE0": 6.4, "HISS": 5.9}, "range_in_decades": 0.6, "H's_rate_over_D's": 1.5}, "250 °C": {"prefactor_THz": 1.1, "log10_of_the_rate_per_second": {"r²SCAN": 7.6, "HSE06": 8.0, "DD-PBE0": 8.0, "HISS": 7.6}, "range_in_decades": 0.4, "H's_rate_over_D's": 1.3}, "400 °C": {"prefactor_THz": 1.0, "log10_of_the_rate_per_second": {"r²SCAN": 8.5, "HSE06": 8.9, "DD-PBE0": 8.8, "HISS": 8.6}, "range_in_decades": 0.3, "H's_rate_over_D's": 1.3}}, "notes": ["At the saddle, relaxing in HSE06 led to another structure, with a move of 0.6 Å, so that has no value.", "At the end, relaxing in HSE06 led to another structure, with a move of 0.9 Å, so that has no value."]}, {"hop": "H moves among the metals", "saddles_on_the_way": 1, "H_moves_Å": [2.03], "film's_change": {"furthest_move": "O by 1.20 Å", "move_over_0.5_Å": "6 O", "bonds_broken": "4 In–O", "bonds_made": "4 In–O"}, "saddle": {"its_unstable_mode_moves_most": "H", "hydrogen": [{"nearest_O_Å": 2.164, "its_metals": "In at 1.78 Å (5 O), In at 1.82 Å (4 O)", "Bader_charge_e": -0.42}], "atoms_within_3.5_Å_of_the_moving_H_xyz": "H 0.00 0.00 0.00; In -0.16 0.70 1.63; In 1.39 -0.83 -0.84; O -0.35 -0.84 -1.96; O -2.24 0.61 0.76; O 1.15 -0.91 2.06; O 0.46 2.48 0.18; In -2.31 0.12 -1.34; O 2.75 0.39 0.31; O 0.92 -2.83 -0.48; In 0.43 2.48 -2.00; O -1.70 2.21 -1.64; O -1.54 -2.45 1.84", "imaginary_wavenumber_cm⁻¹": 150}, "end": {"hydrogen_is": "H on metal", "hydrogen": [{"nearest_O_Å": 2.26, "its_metals": "In at 1.85 Å (5 O), In at 1.88 Å (5 O)", "Bader_charge_e": -0.45}]}, "end_over_the_start_eV": {"r²SCAN": 0.19, "HSE06": 0.14, "DD-PBE0": 0.15, "HISS": 0.13}, "barrier_eV": {"r²SCAN": 0.51, "HSE06": 0.35, "DD-PBE0": 0.36, "HISS": 0.22}, "barrier's_range_across_methods": {"eV": 0.29, "percent_of_their_mean": 79}, "zero-point_change_eV": 0.04, "rates": {"100 °C": {"prefactor_THz": 0.28, "log10_of_the_rate_per_second": {"r²SCAN": 4.6, "HSE06": 6.7, "DD-PBE0": 6.5, "HISS": 8.4}, "range_in_decades": 3.9, "H's_rate_over_D's": 1.0}, "250 °C": {"prefactor_THz": 0.36, "log10_of_the_rate_per_second": {"r²SCAN": 6.7, "HSE06": 8.2, "DD-PBE0": 8.1, "HISS": 9.4}, "range_in_decades": 2.8, "H's_rate_over_D's": 1.0}, "400 °C": {"prefactor_THz": 0.42, "log10_of_the_rate_per_second": {"r²SCAN": 7.8, "HSE06": 9.0, "DD-PBE0": 8.9, "HISS": 10.0}, "range_in_decades": 2.1, "H's_rate_over_D's": 1.1}}, "notes": ["At the saddle, a run in relaxed HSE06 failed."]}], "notes": ["At the start, relaxing in HSE06 led to another structure, with a move of 0.6 Å, so that has no value."]}], "note_on_the_runs": "A run of rough relaxations has up to four, with the time of all and the steps of the longest.", "run_times": ["rough r²SCAN relaxations of a search, in our DFT code, 10 runs (157 atoms): 137 to 1,014 s each on 4 vCPUs (AMD EPYC, Intel Xeon).", "rough r²SCAN bands, with their saddles and descents, in our DFT code, 52 runs (157 atoms): 164 to 4,248 s each on 4 vCPUs (AMD EPYC, Intel Xeon).", "r²SCAN saddle search and single point, in our DFT code, 6 runs (157 atoms): 392 to 680 s each on 8 vCPUs (AMD EPYC, Intel Xeon).", "single points in HSE06, DD-PBE0, HISS, with the search for lower states, in our DFT code, 10 runs (157 atoms): 43 to 80 s each on one H100.", "HSE06 saddle search and single point, in our DFT code, 4 runs (157 atoms): 29 to 80 s each on one H100.", "r²SCAN relaxation and single point, in our DFT code, 5 runs (157 atoms): 335 to 375 s each on 8 vCPUs (AMD EPYC).", "HSE06 relaxation and single point, in our DFT code, 5 runs (157 atoms): 25 to 30 s each on one H100.", "the whole cell's rough r²SCAN force constants, by finite differences, in our DFT code, 8 runs (157 atoms): 174 to 228 s each on one H100.", "single points in r²SCAN, HSE06, DD-PBE0, HISS, with the search for lower states, in our DFT code, 2 runs (157 atoms): 45 s each on one H100."]}